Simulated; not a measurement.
{"formula": "Mg2CrTi3S8", "space_group": "R-3m", "property": "magnetic ground state among collinear orders", "method": {"name": "r²SCAN", "program": "dft", "known_error": "On metals of V to Ni other than oxides and halides in our tests, it told rightly whether a magnet has a net moment or is an antiferromagnet in 82 of 96, made strong magnets' net moments 14% too large on average, and gave moments to 13 of 22 that have no magnetic order. Its competing phases and elements may have used any of our builds. Put on one zero, their energies agreed within 0.13 meV per atom in nine of ten, but about one magnetic run in fifty ended in another state."}, "notes": ["The moments are spins alone, and a site's is that within a sphere whose radius is about 0.4 of its atom's shortest bond.", "A label such as S2 counts that element's sites, in the structure's order.", "The polarisation is averaged over about 0.1 eV.", "Without a U, r²SCAN can turn an insulating sulfide or selenide with moments into a metal, as r²SCAN did GaV₄S₈ in our tests, though most such metals had no gap in HSE06 either.", "r²SCAN can give a metal moments that are too large, or that the real one lacks, and can choose the wrong order."], "caution": "Some of these results are doubtful; see the notes after them.", "structure": {"cell": {"a": 7.257, "c": 18.107}, "sites": [["Mg", "6c", 0, 0, 0.3747], ["Cr", "3a", 0, 0, 0], ["Ti", "9d", 0.5, 0, 0.5], ["S", "6c", 0, 0, 0.2412], ["S", "18h", 0.1518, 0.8482, 0.0853]], "relaxed_in": "r²SCAN", "starting_structure": "a calculated one from the Materials Project"}, "values": {"magnetic_order": "ferromagnetic", "kind_of_order_is_decided_in_this_method": false, "net_moment_μB_per_formula_unit": 6.0, "magnetisation_T": 0.25, "site_moments_μB": {"Cr": 2.96, "Ti": 0.77, "S2": -0.04}, "spin_polarisation_at_fermi_level_percent": 100, "whole_band_gap_of_the_insulating_spin_eV": 1.69, "list_of_orders": [{"order": "parallel spins", "energy_meV_per_magnetic_atom": 0}, {"order": "spins opposed in none of the Ti–Ti pairs at 3.63 Å and 1/4 of the Cr–Ti pairs at 3.67 Å", "energy_meV_per_magnetic_atom": 6.2}, {"order": "spins opposed in 1/3 of the Ti–Ti pairs at 3.63 Å and 1/6 of the Cr–Ti pairs at 3.67 Å", "energy_meV_per_magnetic_atom": 17.5}, {"order": "Cr opposed to Ti (spins opposed in none of the Ti–Ti pairs at 3.63 Å and all of the Cr–Ti pairs at 3.67 Å)", "energy_meV_per_magnetic_atom": 24}]}, "ground_state": {"method": "r²SCAN", "program": "dft", "energy_above_hull_meV_per_atom": 61}, "notes_on_the_results": {"notes": ["By their coarse meshes of k-points, the list's energies can be several meV off.", "The magnetic order is undecided, since the lowest states are too close to rank with confidence. One of them has opposed spins and no net moment, and the values are for another.", "This is the lowest state found from 12 collinear starts. The list's distances and energies, per Cr or Ti atom, are from rougher runs with fewer k-points, on the structure relaxed from parallel spins. With the two compared states relaxed and with the full k-points, the best other state lies 1.7 meV per Cr or Ti atom higher. The best other state turns over less often than the simplest orders do, as with two layers up and two down, or unevenly, as with one spin in four. Against parallel spins, the lowest of the simplest lies at +15.0 meV per Cr or Ti atom with the full k-points. The list leaves out further states, from +17.8 up.", "It is a half-metal, with its gap in the minority spin."]}}